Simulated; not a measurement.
{"formula": "TlCaCeBr6", "space_group": "P-31c", "property": "electric field gradients and quadrupole couplings", "method": {"name": "r²SCAN+U (U = 1 eV on Ce)", "program": "dft", "known_error": "In our tests on 74 crystals, none a known magnet or with a U, 83 quadrupole couplings lay typically 10% from the measured ones, but small ones can be far off, and in four salts with nearly degenerate d orbitals Fe's Mössbauer splittings were mostly 1.6 to 3 times too large."}, "notes": ["The gradients are for atoms at rest. Vzz is the tensor's principal value of largest size. A coupling is the size of eQVzz/h, for the isotope's tabulated quadrupole moment Q (Stone, IAEA, INDC(NDS)-0833, 2021).", "Spin–orbit coupling is left out, which can move the gradients at and beside Tl and Ce. In our tests it moved some heavy elements' by next to nothing, and Bi's in Bi₂Se₃ by over half.", "We haven't compared a gradient at Tl with measurement, so the known error doesn't cover it.", "The gradients are those of the magnetic state, whose order, uneven filling of the orbitals or slight distortion can give a site a gradient or an asymmetry that the structure's symmetry forbids. Where it makes a site's atoms differ, the largest is given. An NQR line leaves out the hyperfine field of that order, which would split it.", "The remaining notes are on the crystal's structure and ground state.", "In our tests on UO₂, CeO₂ and CeF₃, the gap in r²SCAN+U was about 1 to 3 eV too narrow (against the measured gaps in Chen and Kaltsoyannis, J. Phys. Chem. C 126, 11426, 2022; Lukens et al., Chemical Science, 2023; and Itoh et al., Journal of Luminescence, 2009).", "r²SCAN+U can choose the wrong magnetic order, or give one to a crystal that really has none."], "caution": "The crystal's structure or ground state is in some doubt; see the notes after the results.", "structure": {"cell": {"a": 7.563, "c": 14.025}, "sites": [["Tl", "2b", 0, 0, 0], ["Ca", "2c", "1/3", "2/3", 0.25], ["Ce", "2d", "2/3", "1/3", 0.25], ["Br", "12i", 0.0027, 0.3686, 0.1324]], "relaxed_in": "r²SCAN+U (U = 1 eV on Ce)", "starting_structure": "a calculated one from the Alexandria database"}, "values": {"sites": {"Tl": {"Vzz_1e21_V_per_m2": 0.188, "asymmetry": 0.0}, "Ca": {"Vzz_1e21_V_per_m2": 0.098, "asymmetry": 0.0, "isotope": "43Ca", "quadrupole_coupling_size_MHz": 0.096, "highest_NQR_line_MHz": 0.021}, "Ce": {"Vzz_1e21_V_per_m2": null}, "Br": {"Vzz_1e21_V_per_m2": -8.02, "asymmetry": 0.38, "Vzz_axis": "at 81° to its shortest bond (to Ca)", "isotope": "79Br", "quadrupole_coupling_size_MHz": 59.9, "highest_NQR_line_MHz": 30.7}}}, "ground_state": {"method": "r²SCAN+U", "program": "dft", "energy_above_hull_meV_per_atom": 25, "magnetic_order": "ferromagnetic", "kind_of_order_is_decided_in_this_method": false}, "notes_on_the_results": {"notes": ["In 10²¹ V/m², Vzz comes out as +1.33 (asymmetry 0.00) at Ce. That isn't given as a value, since the f shell may be partly filled, and this calculation can't be relied on for which of its orbitals are filled.", "By Löwdin's projections, Br's p orbital along the axis of Vzz holds 1.88 electrons, and the two across it 1.78 each on average. These counts move charge from anions to cations, so they compare only between sites with like neighbours, and to about 0.03 electron. In our tests an imbalance of under 0.2 electron followed the gradient poorly.", "The remaining notes are on the crystal's structure and ground state.", "The magnetic order is undecided, since the lowest states are too close to rank with confidence. The spins lie 7.6 Å or more apart and hardly couple, so they would be paramagnetic at all but the lowest temperatures.", "The electrons with a U may settle in several states, and this is the lowest that a search found in this cell."]}, "run_times": {"this_property": ["r²SCAN+U single point with electric field gradients (18 atoms, 75 k-points, spin-polarised): 40 s on 16 vCPUs (Intel Xeon).", "r²SCAN+U single point (18 atoms, 75 k-points, spin-polarised): 48 s on 16 vCPUs (Intel Xeon).", "Together these used 23 vCPU-minutes."]}}